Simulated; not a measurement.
{"property": "XPS core-level shifts at a defect", "host": "rutile TiO₂", "formula": "TiO2", "space_group": "P4_2/mnm", "defect": "Os on a site of Ti", "symbol": "Os_Ti(+4)", "charge": 4, "series": ["Core-level shifts of the host's atoms around a guest on a site of Ti in rutile TiO₂"], "method": "Every value is calculated by DFT, and not measured, in the plane-wave PAW program VASP 6.6.1. The cell has 144 sites, on a lattice from r²SCAN in our DFT code, with one mean-value k-point, a cutoff of 410 eV and the PAW files O, Os_pv and Ti_sv. The start is the lowest state of this charge in an earlier search of many sites, shapes and spins, in r²SCAN and HSE06. Its relaxation is in the meta-GGA r²SCAN, as a closed shell. That state's bonds, charges and core levels are used to choose at most three atoms, within 5.5 Å of the defect. On that structure, r²SCAN, the screened hybrid HSE06 and the GGA PBEsol give each one's binding energy as the difference of two total energies (ΔSCF), without and with a whole core hole. Its electron leaves the cell, the valence electrons relax, and the atoms and the other core electrons are held. The hole has no spin, and there is no spin–orbit coupling. Such an energy holds a constant of the PAW file, so only its shift is given, from a reference in the same supercell. Our own code aligns each cell with the perfect one by its far atoms' core levels, and takes out the potential of a charged defect's images, as Kumagai and Oba's point charges (Phys. Rev. B 89, 195205) in the crystal's calculated static permittivity. Bader charges are from critic2, with the smooth valence density summed in the whole density's basins, so they can differ from all-electron ones. The warm-ups start from neutral atoms' density, which in a charged cell draws a harmless warning from VASP's mixer (BRMIX).", "definitions": "A positive shift is to a higher binding energy. It's that between two peaks of one sample, with one Fermi level, in the limit of few defects. A defect that moves the Fermi level also moves all the peaks together, which isn't counted. A charged defect's own potential is counted, with no screening by free carriers or by a nearby defect of the other sign. The initial-state part is from the Kohn–Sham core level in the ground state, and the screening part is the rest, which is negative where the electrons screen the hole better than at the reference. The final state is the one that an SCF with a closed shell reached, and there are no satellites, widths or intensities. Few atoms lie beside a dilute defect, so a shift doesn't show that its peak could be seen. A small v is a vacancy.", "lab_check": "This method missed its lab check, whose mark was a mean miss of 25%. On 36 shifts of a host's atom with one or two known bonds changed, r²SCAN's mean miss was 0.63 eV, or 56% of the measured shifts' mean size (59% in HSE06 and 52% in PBEsol). Of the 34 that were measured at 0.3 eV or more, it gave 33 the right sign and 1 almost no shift, but it gave the smaller shift of Si–H in silicon the wrong sign. All are lines of O, C, Si, Ge or As, so no metal's line was checked, and none was measured at a lone defect in a bulk crystal. They are of the same bond at a surface, at an interface or in a film, where its strain, screening and charge differ. Our shift was too large in 13 of the 14 where our defect was charged (mostly O–H), and too small in 15 of the 22 where it was neutral. On 6 shifts between two forms of a guest, mostly in heavily doped or implanted samples, r²SCAN's mean miss was 2.55 eV (89%), with every sign right. Most of that miss is from two shifts in SiO₂ between forms of opposite charge, which it made about 2.5 times too large.", "known_error": "In our tests in r²SCAN, a cell about twice as large moved 35 shifts at 16 charged defects by a mean 0.02 eV (1.5% of their mean size) and at most 0.08, and 12 shifts at 6 neutral ones by a mean 0.04 eV (6%) and at most 0.15, at a deep defect in silicon. A cutoff of 600 eV with harder PAW files for the light elements moved 20 shifts by a mean 0.01 eV (0.7%). Like atoms' core levels in the perfect cells differ by up to 0.04 eV, and mostly by under 0.01, so a shift of under 0.1 eV means little. Searching 47 defects again, with three times the random moves, found a state that was over 0.1 eV lower at 5 of their 154 stable charges (3%), all in oxides.", "notes": ["Os's own line isn't given, as this defect is the reference for Os's other forms in this crystal."], "lines": [{"line": "O 1s", "atom": "O3", "which": "the O whose bonds the defect changes most, or one of several such, which is on or near a site of its own, 1.8 Å from the nearest part of the defect", "neighbours_in_r²SCAN": "1 Os at 1.84 Å and 2 Ti at 2.13 to 2.16 Å", "Bader_charge_in_r²SCAN_e": -0.95, "against": "the line of O in the perfect crystal", "no_value": {"r²SCAN": "With the core hole, the far atoms feel about half of the usual charge or less, by a rough test of ours. So unless a filled defect level is only polarised, the valence band may have given the defect much of an electron, leaving a hole spread over the cell, whose energy this cell can't give."}}, {"line": "Ti 2p", "atom": "Ti17", "which": "of the Ti at and around the defect, the one with the largest initial-state shift, which is on or near a site of its own, 3.7 Å from the nearest part of the defect", "neighbours_in_r²SCAN": "6 O at 1.87 to 2.13 Å", "Bader_charge_in_r²SCAN_e": 2.34, "against": "the line of Ti in the perfect crystal", "shift_eV": {"r²SCAN": -0.11, "HSE06": -0.12, "PBEsol": -0.11}, "agreement_between_methods": "The three methods agree on the sign. They span 0.01 eV, or 9% of their mean size.", "parts_in_r²SCAN_eV": {"initial_state": -0.16, "screening": 0.05}, "alignment_and_images_included_in_r²SCAN_eV": -0.07, "reference_sites_in_r²SCAN": [{"neighbours": "6 O at 1.95 to 1.98 Å", "Bader_charge_e": 2.34}]}], "structure_in_r²SCAN": {"shape": "One Os lies on a 6-fold site of Ti, with 6 O at 1.84 to 1.89 Å.", "largest_force_eV_per_Å": 0.03, "triplet_above_the_closed_shell_at_this_structure_and_k_point_eV": 0.61, "nearest_and_most_shifted_atoms": {"columns": "atom, x, y and z (Å from the defect's middle), Bader charge (e), and initial-state shift (eV; O 1s and Ti 2p) from its own site in the perfect crystal, or for one of the defect's own atoms from its reference", "rows": ["Os1 0.000 0.000 0.000 +2.82 –", "O2 -0.890 -0.892 1.345 -0.95 +1.49", "O3 0.892 0.890 1.346 -0.95 +1.49", "O4 0.891 0.890 -1.346 -0.95 +1.49", "O5 -0.889 -0.892 -1.347 -0.95 +1.48", "O6 -1.335 1.333 0.000 -1.01 +1.00", "O7 1.337 -1.335 0.000 -1.01 +0.98", "Ti8 0.002 -0.001 3.099 +2.31 +0.01", "Ti9 0.000 -0.002 -3.100 +2.31 +0.01", "O10 1.407 3.188 -0.001 -1.14 -0.05", "O11 -1.404 -3.191 -0.001 -1.14 -0.05", "O12 -3.192 -1.408 -0.001 -1.14 -0.05", "O13 3.194 1.405 -0.001 -1.14 -0.05", "O14 -1.377 1.375 2.919 -1.16 +0.03", "O15 -1.377 1.376 -2.919 -1.15 +0.03", "O16 1.379 -1.377 2.919 -1.15 +0.03", "Ti17 2.395 2.386 1.484 +2.34 -0.16", "O18 -0.893 -0.895 4.425 -1.13 +0.22", "O19 0.895 0.893 4.426 -1.13 +0.22"]}, "primitive_cell_Å": ["0.0000 0.0000 2.9532", "4.5962 0.0000 0.0000", "0.0000 4.5962 0.0000"], "supercell_matrix": [[3, 0, 2], [-3, 2, 0], [-3, 0, 2]], "nearest_image_Å": 12.8}, "run_times": ["r²SCAN relaxation in VASP, with core levels and a triplet's single point (144 atoms): 1,907 s on 16 vCPUs (Intel Xeon).", "r²SCAN relaxation of the perfect cell in VASP, with core levels and Bader charges (144 atoms): 364 s on 16 vCPUs (AMD EPYC).", "r²SCAN single point in VASP, and its Bader charges in critic2, 2 runs (144 atoms): 183 to 256 s each on 16 vCPUs (AMD EPYC).", "r²SCAN single points without a core hole and with each, in VASP, from a semilocal warm-up, 3 runs (144 atoms): 408 to 2,230 s each on 16 vCPUs (AMD EPYC, Intel Xeon).", "HSE06 single point without a core hole, in VASP, from a semilocal warm-up, 2 runs (144 atoms): 1,657 to 2,339 s each on 16 vCPUs (AMD EPYC, Intel Xeon).", "HSE06 single point with a core hole, in VASP, from a semilocal warm-up, 2 runs (144 atoms): 2,443 to 4,836 s each on 16 vCPUs (AMD EPYC).", "PBEsol single points without a core hole and with each, in VASP, from a semilocal warm-up, 2 runs (144 atoms): 583 to 757 s each on 16 vCPUs (AMD EPYC).", "PBEsol single point without a core hole, in VASP, from a semilocal warm-up (144 atoms): 177 s on 16 vCPUs (AMD EPYC)."]}